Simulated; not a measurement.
{"formula": "Pd9BiSb2", "space_group": "P4/mmm", "property": "orbital make-up of the electronic states", "method": {"name": "r²SCAN, with Löwdin's projections of the states", "program": "our DFT code", "known_error": "In our tests on 61 crystals, our DFT code and VASP agreed within 0.05 eV on a centre and 1 point on a share nine times in ten, but another choice of orbitals often changes a share by 10 to 60% of itself, and typically moves a centre by 0.1 eV, or by 0.3 for an early metal's d and 0.7 for a metal's p."}, "notes": ["Our DFT code projects the states on free atoms' orbitals, made orthogonal by Löwdin's method, and our own script averages over energy, so counts and shares are approximate.", "A shell's centre is the mean energy of the middle 80% of its filled states, over all its element's atoms, and its marks are the means around their 10% and 90% points. Its count includes its share of the bonds, so a formally empty shell has one too.", "Energies are from the Fermi level, and states are counted down to −12 eV, or −17 for Bi 6s, Bi 6p, Sb 5s and Sb 5p. A shell may have gaps between its marks, so its centre is a mean and needn't be a level. Weight in a distant band can pull a mark far out, and the centre too.", "Densities of states are of both spins, and are converged to about 5%, except beside narrow peaks and in dips. Those at the Fermi level are averaged over about 0.1 eV, so beside a steep edge they take in its tail.", "The rest of the states lies in shells that aren't named, such as most elements' outer s, or in no orbital, as between the atoms. Most metals' empty p shells aren't projected on, so their neighbours' counts and shares take in part of that weight.", "These states are calculated without spin–orbit coupling, which would split Bi 6p and Sb 5p."], "structure": {"cell": {"a": 4.054, "c": 12.134}, "sites": [["Pd", "1a", 0, 0, 0], ["Pd", "2e", 0, 0.5, 0.5], ["Pd", "2g", 0, 0, 0.3369], ["Pd", "4i", 0, 0.5, 0.1742], ["Bi", "1c", 0.5, 0.5, 0], ["Sb", "2h", 0.5, 0.5, 0.3356]], "relaxed_in": "r²SCAN", "starting_structure": "a calculated one from the Alexandria database"}, "values": {"filled_shells": {"Pd 4d": {"electrons_per_atom": 9.4, "centre_eV": -3.05, "lower_mark_eV": -5.1, "upper_mark_eV": -1.4}, "Bi 6s": {"electrons_per_atom": 1.7, "centre_eV": -11.5, "lower_mark_eV": -12.8, "upper_mark_eV": -3.0}, "Bi 6p": {"electrons_per_atom": 3.0, "centre_eV": -4.64, "lower_mark_eV": -6.3, "upper_mark_eV": -1.1}, "Sb 5s": {"electrons_per_atom": 1.6, "centre_eV": -10.16, "lower_mark_eV": -11.6, "upper_mark_eV": -2.1}, "Sb 5p": {"electrons_per_atom": 3.1, "centre_eV": -5.01, "lower_mark_eV": -6.6, "upper_mark_eV": -1.3}}, "states_at_the_fermi_level_per_eV_per_atom": 0.9, "mean_states_per_eV_per_atom_in_ranges_from_the_fermi_level": {"−1.5 to 0 eV": 0.6, "−0.3 to 0 eV": 0.53, "0 to 0.3 eV": 0.85, "0 to 1.5 eV": 0.47}, "shares_at_the_fermi_level_percent": {"Pd 4d": 57, "Sb 5p": 20, "Bi 6p": 10, "Sb 5s": 1, "Bi 6s": 1, "the rest": 11}, "states_at_the_fermi_level_per_eV_per_atom_of_its_element": {"Pd 4d": 0.69, "Bi 6s": 0.069, "Bi 6p": 1.13, "Sb 5s": 0.058, "Sb 5p": 1.06}}, "ground_state": {"method": "r²SCAN", "program": "our DFT code", "energy_above_hull_meV_per_atom": 61, "magnetic_order": "none"}, "notes_on_the_results": {"notes": ["Within 1.5 eV of the Fermi level the density of states, per eV and atom and averaged over about 0.1 eV, is highest (1.32) at the lower end of that range. Within 1.5 eV of the Fermi level it is lowest (0.21) at −0.50 eV."]}, "run_times": {"this_property": ["Our DFT code, r²SCAN single point with density of states (12 atoms, 243 k-points, 1,536-point k-mesh for the density of states): 24 s on 16 vCPUs (AMD EPYC)."]}}